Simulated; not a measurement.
{"formula": "C9H7IN2O", "space_group": "P-1", "property": "refractive index and optical absorption", "method": {"name": "r²SCAN+rVV10 by independent particles, moved to HSE06's gap, without excitons, local fields, phonons or spin–orbit coupling", "program": "dft", "known_error": "In our tests on three crystals of molecules or rare-gas atoms the refractive index was 6 to 9% too high, partly because their relaxed cells are denser than the measured ones."}, "notes": ["Local fields, which are strong in a molecule or a molecular ion, would lower the index most along its bonds, and can halve the birefringence, though they hardly changed a carbonate's. If p, d or f levels of I form a band edge, spin–orbit coupling mixes them, which can brighten a weak or forbidden transition, though not one that parity forbids, and can shrink the spread between polarisations.", "The onsets rest on HSE06's gap, which is too narrow in such crystals, and leave out excitons, which lower a real edge and so take back much of that error, or reverse it. In our two tests, that gap lay 0.3 and 0.4 eV above the measured edge of absorption.", "Coordinates of k are in the reciprocal axes of the conventional cell.", "The remaining notes are on the crystal's structure and ground state.", "In a crystal of molecules, the gap in r²SCAN+rVV10 was typically 35 to 45% narrower than by G₀W₀ in our tests."], "values": {"refractive_index_at_long_wavelengths": 1.86, "electronic_permittivity": 3.44, "refractive_index_at_589_nm": 1.92, "refractive_index_at_589_nm_by_polarisation": {"at 44° from b": 1.57, "at 54° from a": 2.02, "at 37° from c": 2.13}, "birefringence_at_long_wavelengths": 0.491, "birefringence_at_589_nm": 0.558, "abbe_number": 16, "onset_of_direct_absorption_at_1_per_μm_eV": 3.81, "onset_above_band_gap_eV": 0.08, "onset_of_direct_absorption_at_10_per_μm_eV": 3.84, "direct_absorption_at_589_nm_per_μm": 0, "efficiency_of_an_ideal_solar_cell_0.5_μm_thick_by_direct_absorption_percent": 0.2}, "structure": {"cell": {"a": 4.622, "b": 9.067, "c": 11.513, "alpha": 106.98, "beta": 97.41, "gamma": 91.84}, "sites": [["C", "2i", 0.0195, 0.363, 0.2956], ["C", "2i", 0.0244, 0.2518, 0.0742], ["C", "2i", 0.0311, 0.1757, 0.8505], ["C", "2i", 0.0826, 0.6438, 0.8261], ["C", "2i", 0.1447, 0.8162, 0.2662], ["C", "2i", 0.2347, 0.1545, 0.1014], ["C", "2i", 0.2298, 0.2661, 0.3183], ["C", "2i", 0.2957, 0.5418, 0.8464], ["C", "2i", 0.3371, 0.1622, 0.2216], ["H", "2i", 0.0694, 0.5558, 0.6308], ["H", "2i", 0.0717, 0.9005, 0.3433], ["H", "2i", 0.1085, 0.7007, 0.2756], ["H", "2i", 0.2647, 0.6942, 0.0579], ["H", "2i", 0.3191, 0.0731, 0.0274], ["H", "2i", 0.3782, 0.8369, 0.2654], ["H", "2i", 0.5022, 0.0857, 0.238], ["O", "2i", 0.2594, 0.1111, 0.8519], ["N", "2i", 0.0842, 0.752, 0.0448], ["N", "2i", 0.4685, 0.4574, 0.8623], ["I", "2i", 0.392, 0.2722, 0.4984]], "relaxed_in": "r²SCAN+rVV10", "starting_structure": "a measured one from the Crystallography Open Database"}, "ground_state": {"method": "r²SCAN+rVV10", "program": "dft", "energy_above_hull_meV_per_atom": 289, "magnetic_order": "none"}, "notes_on_the_results": {"notes": ["Every transition is moved up by 0.76 eV, which makes the least direct gap 3.81 eV, as in HSE06. The band gap in HSE06 is 3.73 eV, and without phonons nothing is absorbed between the two.", "The transition across r²SCAN+rVV10's least direct gap, at the zone-boundary point k = (0, 0.5, 0), is weak: its Kane energy 2|p|²/m is 0.54 eV, as a mean over polarisations. The first transition at that point whose mean Kane energy is 1 eV or more lies 0.66 eV higher. But absorption is strong just above that gap, so the transition across the least direct gap doesn't describe the edge.", "Some polarisation reaches 1 per μm at 3.81 eV, and at 4.01 eV all of them do, a spread of 0.20 eV. The first polarisation lies at 52° from b and the last at 38° from b, 79° apart.", "Up to 11 eV, the mean ε₂, smoothed by 0.1 eV, has 5 peaks, of which the lowest in energy and the most prominent are 2.7 at 4.0 eV, 4.2 at 5.0 eV, 2.9 at 7.6 eV and 3.5 at 8.7 eV."]}, "run_times": {"this_property": ["HSE06 single point with band energies (40 atoms, 30 k-points, bands at 7 k-points): 48 s on 32 vCPUs (Intel Xeon).", "r²SCAN+rVV10 single point with independent-particle optics (40 atoms, 48 k-points, 181 bands, k·p interpolation between the k-points): 52 s on 16 vCPUs (Intel Xeon).", "r²SCAN+rVV10 single point with independent-particle optics (40 atoms, 48 k-points, 1 k-point for the optics, 59 empty bands): 30 s on 16 vCPUs (Intel Xeon).", "Together these used 47 vCPU-minutes."]}}